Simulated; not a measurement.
{"formula": "Y3ZnSn3", "space_group": "C2/m", "property": "magnetic ground state among collinear orders", "method": {"name": "r²SCAN", "program": "dft", "known_error": "On metals with no moment on V to Ni or in an f shell in our tests, it told rightly whether a magnet has a net moment or is an antiferromagnet in 4 of 7, gave moments to 7 of 18 that have no magnetic order, and made weak magnets' moments several times too large. Its competing phases and elements may have used any of our builds. Put on one zero, their energies agreed within 0.13 meV per atom in nine of ten, but about one magnetic run in fifty ended in another state."}, "notes": ["The moments are spins alone, and a site's is that within a sphere whose radius is about 0.4 of its atom's shortest bond.", "A label such as Y1 counts that element's sites, in the structure's order.", "The values with spin–orbit coupling rest on a further run, with no atom moved and the spins started along c. All the others leave it out.", "The polarisation is averaged over about 0.1 eV."], "caution": "Some of these results are doubtful; see the notes after them.", "structure": {"cell": {"a": 11.375, "b": 4.427, "c": 14.907, "beta": 108.55}, "sites": [["Y", "4i", 0.0165, 0, 0.3805], ["Y", "4i", 0.1013, 0, 0.9219], ["Y", "4i", 0.2343, 0, 0.2309], ["Zn", "4i", 0.2783, 0, 0.6198], ["Sn", "4i", 0.3522, 0, 0.4545], ["Sn", "4i", 0.3734, 0, 0.9235], ["Sn", "4i", 0.49, 0, 0.77]], "relaxed_in": "r²SCAN", "starting_structure": "a calculated one from the Alexandria database"}, "values": {"magnetic_order": "ferromagnetic", "kind_of_order_is_decided_in_this_method": false, "net_moment_μB_per_formula_unit": 0.47, "magnetisation_T": 0.031, "site_moments_μB": {"Y1": 0.13, "Y3": 0.08}, "spin_polarisation_at_fermi_level_percent": 2, "with_spin_orbit": {"net_spin_moment_μB_per_formula_unit": 0.47}, "without_it_on_the_same_k_points": {"net_spin_moment_μB_per_formula_unit": 0.47}, "list_of_orders": [{"order": "parallel spins", "energy_meV_per_magnetic_atom": 0}, {"order": "no moments", "energy_meV_per_magnetic_atom": 5.5}]}, "ground_state": {"method": "r²SCAN", "program": "dft", "energy_above_hull_meV_per_atom": 44}, "notes_on_the_results": {"notes": ["By their coarse meshes of k-points, the list's energies can be several meV off.", "The magnetic order is undecided, since the lowest states are too close to rank with confidence. One of them has no moments, and the values are for another. DFT often gives a metal weak moments that the real one lacks, so this one's may not be real.", "This is the lowest state found from seven collinear starts. The list's distances and energies, per magnetic atom, are from rougher runs with fewer k-points, on the structure relaxed from parallel spins. With the two compared states relaxed and with the full k-points, the best other state lies 4.0 meV per magnetic atom higher. The atoms that count as magnetic here are 2/3 of the Y."]}}